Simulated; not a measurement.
{"property": "capture of carriers at a defect's level", "host": "monoclinic HfO₂", "formula": "HfO2", "space_group": "P2_1/c", "defect": "Nb on a site of Hf next to an interstitial H", "symbol": "Nb_Hf–H_i", "level": "(-1/-2)", "method": "Every value is calculated by DFT, and not measured, in our plane-wave PAW DFT code. Each is under its method's name: the screened hybrid HSE06; DD-r²SCAN, which is r²SCAN with a share of 1/ε∞ = 0.22 of unscreened exact exchange; the middle-range hybrid HISS; or plain r²SCAN, whose gap is too narrow. The cell has 144 sites, on r²SCAN's lattice, with one mean-value k-point and smooth cutoffs centred on 510 eV (HSE06 and HISS) and 540 eV (DD-r²SCAN and r²SCAN). Each charge's start came from a search of many sites, shapes and spins in r²SCAN and HSE06, on an earlier build. HSE06 relaxed those starts. To find two states that a downhill path joins, one charge's structure is then given the other charge and relaxed. Each method relaxed both states at those spins, and followed each along the line through the minima, with closed shells kept unpolarised. Lower electronic states were searched for at both minima's structures, and not at the other points. The points take a looser SCF tolerance than the default, which moved a test's energy by under 0.2 meV. Where the carrier leaves its orbital on the defect, the difference of the two curves is extended as a straight line. Levels have Kumagai and Oba's correction (Phys. Rev. B 89, 195205), and count from that method's own band edges. The ions beyond the cell are added, as a second vibration that a point charge displaces, to the relaxation energies, Huang–Rhys factors, light, barriers and cross-sections. Cross-sections follow Alkauskas, Yan and Van de Walle (Phys. Rev. B 90, 075202), on each method's anharmonic curves. All take HSE06's electron–phonon coupling with the bands within 26 meV of the edge, uncorrected for the cell's charge, and a point charge's Sommerfeld factor at HSE06's harmonic mean mass. That analysis is by our own code. There is no spin–orbit coupling, dispersion term, vibrational entropy or narrowing of the gap by vibrations.", "lab_check": {"result": "This kind missed most of the marks that were set before it was compared with measurements. Only its levels passed. The figures are HSE06's, mostly for Si, Ge and GaN, and no gate oxide or silicon nitride was checked.", "levels": "Passed in HSE06 and DD-r²SCAN, and missed in the other two. 55 of 57 were found, and missed by 0.13 eV on average (10% of the gap), and by up to 0.67. DD-r²SCAN's missed by 0.13, HISS's by 0.18 and r²SCAN's by 0.28. Differences within a host missed by 0.14 eV, which is 90% of their mean size, though those over 0.2 eV had the right sign in 93% of pairs. The only three in oxides (Ga₂O₃ and ZnO) were all about 0.4 eV too shallow (34 to 71% of their depth). HSE06's gaps of GaN and AlN are 8% too narrow, and the other hybrids' 5 to 16% too wide. Oxides' gaps may be further off.", "relaxation_energies": "Missed. 20 were too large by 0.17 eV on average (53% of the measured mean), as an offset and not a factor, and the other hybrids' were larger still. In GaN about 0.07 eV of that comes from how the measured ones are defined. Changes within a host were good to 28%, and those over 0.1 eV had the right sign in 96% of pairs. Ten phonon energies were 37% too low, largely as they leave out the ions beyond the cell.", "light": "Missed. All 16 energies were too low, by 0.45 eV on average (17%; DD-r²SCAN's missed by 12% and HISS's by 11%) and by up to 1.3 in ZnO, though changes over 0.2 eV within a host all had the right sign. Ten widths in GaN were within 11% on average, but their order was unreliable.", "cross_sections": "Missed badly. 30 of 44 got a value. The 16 that release under three times their relaxation energy were off by a median factor of 10, and by up to 10⁵. The other 14 were off by a median factor of about 6,000, and by up to 10¹⁰ or more, nearly all too low, as were all 7 at attractive centres.", "barriers": "Missed. The cross-sections' own had a value for only 11, which missed by 0.02 eV on average, or as much as their size. Of the 16 classical barriers on the curves, 8 were under 0.1 eV, and the rest were 0.12 to 2.3 eV. So a high barrier or a small cross-section here doesn't show that the real capture is slow."}, "known_error": "A random sample, of 69 levels of 25 defects, was repeated in HSE06 in a cell about twice as large, at one k-point. In gaps over 2 eV the levels moved by 0.3% of the gap on average, the relaxation energies by 1.5% of their mean and the barriers by 5% of theirs. In narrower gaps those were 1.3%, 7% and 27%, the last mostly in a few cases. Cross-sections typically moved under twofold, but at worst by over 10⁵ (in Ge). By the later, fuller set of those repeats, about one in nine distances between the minima, and one in seven Huang–Rhys factors, moved by 10% or more. Searching 26 crossings in all coordinates changed their barriers by about 20% of their mean, and lowered 5 by over 0.1 eV. In a small cell, VASP's HSE06 repeated 172 sums of the two relaxation energies to 0.3% of their mean in the wider gaps, and to 0.5% in the narrower. In one more it ended in another electronic state, and was 55% higher. A barrier that rests on an extended curve is rough. Searching 61 defects again, with three times the random moves, found a lower state at 7 of their 183 stable charges (4%).", "definitions": "Q is the mass-weighted distance along the straight line from the higher charge's minimum (x = 0) to the lower's (x = 1). A charge's relaxation energy is its energy at the other's structure above its own minimum. Its phonon energy is from the cell's curvature along Q about that minimum, and its Huang–Rhys factor counts the phonons in its relaxation. A barrier on the curves is the least classical energy at which the two states meet, with the carrier at its band's edge. Tunnelling or a crossing off the line can make a real activation energy far lower, and a repulsive centre's field adds to it. Marcus's is (released − λ)²/4λ, for the mean relaxation energy λ, where the two are within twofold. A capture is inverted if it releases more than the final charge's relaxation energy. Light's energies are vertical ones, between the level and that band's edge. They're given where they lie in the gap and both charges keep the carrier on the defect, and don't show that it glows. A width is at half height, for a Gaussian. It takes one vibration along the line for all those in the cell, and so is narrower than they would give wherever soft and stiff ones both take part. A cross-section is for direct capture by many phonons alone, into one final structure, and is the coefficient over √(3kT/m), with the density-of-states mass. It leaves out capture through excited or hydrogen-like states, other vibrations, Auger capture and light, so a real one can be far larger. The carrier is taken to be in its band, though many oxides trap holes by themselves. A host's atom between the sites, with an empty site beside it, has sometimes just swung aside by about 1 Å, with its bonds whole. A small v is a vacancy.", "notes_with_values_in_HSE06_unless_they_name_another_method": ["In this host HSE06 traps a hole with no defect, about 0.11 eV from its band's edge. So a defect binds one only by as much as its level is deeper than that.", "Some of these results are doubtful; see the notes after them."], "band_gap_eV": {"HSE06": 5.72, "DD-r²SCAN": 6.58, "HISS": 6.58, "r²SCAN": 4.59}, "level_above_valence_band_eV": {"HSE06": 4.74, "DD-r²SCAN": 5.09, "HISS": 5.25, "r²SCAN": 3.97}, "distance_between_the_minima_u½Å": {"HSE06": 1.62, "DD-r²SCAN": 1.62, "HISS": 1.57, "r²SCAN": 1.6}, "longest_move_of_an_atom_Å": {"HSE06": 0.13, "DD-r²SCAN": 0.13, "HISS": 0.13, "r²SCAN": 0.13}, "part_of_each_relaxation_energy_from_ions_beyond_the_cell_eV": 0.28, "states": [{"charge": -1, "net_spin_μB": 1, "structure_in_HSE06": "One Nb lies on a 7-fold site of Hf, with 7 O at 1.97 to 2.28 Å. One H lies between the sites, with 2 Hf at 1.99 to 2.02 Å and 4 O at 2.15 to 2.26 Å. Those two atoms are 3.06 Å apart.", "relaxation_energy_eV": {"HSE06": 0.97, "DD-r²SCAN": 1.02, "HISS": 1.06, "r²SCAN": 0.88}, "phonon_energy_meV": {"HSE06": 48, "DD-r²SCAN": 50, "HISS": 53, "r²SCAN": 46}, "Huang_Rhys_factor": {"HSE06": 18.0, "DD-r²SCAN": 18.0, "HISS": 18.0, "r²SCAN": 17.0}}, {"charge": -2, "net_spin_μB": 2, "structure_in_HSE06": "One Nb lies on a 7-fold site of Hf, with 7 O at 2.08 to 2.29 Å. One H lies between the sites, with 2 Hf at 1.99 Å and 4 O at 2.17 to 2.25 Å. Those two atoms are 3.09 Å apart.", "relaxation_energy_eV": {"HSE06": 0.96, "DD-r²SCAN": 1.02, "HISS": 1.06, "r²SCAN": 0.83}, "phonon_energy_meV": {"HSE06": 46, "DD-r²SCAN": 48, "HISS": 50, "r²SCAN": 43}, "Huang_Rhys_factor": {"HSE06": 18.0, "DD-r²SCAN": 19.0, "HISS": 19.0, "r²SCAN": 16.0}}], "electron_capture": {"reaction": "Nb_Hf–H_i(-1) + e⁻ → Nb_Hf–H_i(-2)", "centre": "repulsive", "energy_released_eV": {"HSE06": 0.98, "DD-r²SCAN": 1.49, "HISS": 1.32, "r²SCAN": 0.61}, "barrier_on_the_curves_eV": {"HSE06": 0.0, "DD-r²SCAN": 0.06, "HISS": 0.02, "r²SCAN": 0.02}, "Marcus's_barrier_eV": {"HSE06": 0.0, "DD-r²SCAN": 0.06, "HISS": 0.02, "r²SCAN": 0.02}, "emitted_light_eV": {"DD-r²SCAN": 0.48, "HISS": 0.26}, "absorbed_light_that_frees_the_carrier_eV": {"HSE06": 1.95, "DD-r²SCAN": 2.51, "HISS": 2.38, "r²SCAN": 1.5}, "direct_multiphonon_cross_section_at_300_K_cm²": {"HSE06": 5.1e-17, "DD-r²SCAN": 1.4e-17, "HISS": 3.2e-17, "r²SCAN": 3e-17}, "its_range_among_the_hybrids_in_decades": 0.6, "in_HSE06": {"coupling_eV_per_u½Å": 0.028, "coupling_taken_at": "Nb_Hf–H_i(-2)", "Sommerfeld_factor_at_300_K": 0.009, "coefficient_at_300_K_cm³_per_s": 4.7e-10, "cross_section_cm²": {"150 K": 1.4e-17, "450 K": 8.2e-17}, "its_activation_energy_near_300_K_eV": 0.04}}, "hole_capture": {"reaction": "Nb_Hf–H_i(-2) + h⁺ → Nb_Hf–H_i(-1)", "centre": "attractive", "energy_released_eV": {"HSE06": 4.74, "DD-r²SCAN": 5.09, "HISS": 5.25, "r²SCAN": 3.97}, "barrier_rests_on_an_extended_curve_in": "HSE06, DD-r²SCAN, HISS and r²SCAN", "barrier_on_the_curves_eV": {"HSE06": "over 2.5", "DD-r²SCAN": "over 2.5", "HISS": "over 2.5", "r²SCAN": "over 2.5"}, "Marcus's_barrier_eV": {"HSE06": "over 2.5", "DD-r²SCAN": "over 2.5", "HISS": "over 2.5", "r²SCAN": "over 2.5"}, "emitted_light_eV": {"HSE06": 3.77, "DD-r²SCAN": 4.07, "HISS": 4.19, "r²SCAN": 3.09}, "its_width_at_0_K_eV": {"HSE06": 0.55, "DD-r²SCAN": 0.56, "HISS": 0.58, "r²SCAN": 0.52}, "absorbed_light_that_frees_the_carrier_eV": {"HSE06": 5.7, "DD-r²SCAN": 6.1, "HISS": 6.32}, "doubts_on_the_cross_section": "In HSE06 the capture releases over three times its relaxation energy, where one vibration gives far too little, and other routes usually take over. An attractive centre often captures much faster through its hydrogen-like states.", "direct_multiphonon_cross_section_at_300_K_cm²": {"HSE06": "under 1e-24", "DD-r²SCAN": "under 1e-24", "HISS": "under 1e-24", "r²SCAN": "under 1e-24"}, "in_HSE06": {"coupling_eV_per_u½Å": 0.022, "coupling_taken_at": "Nb_Hf–H_i(-1)", "Sommerfeld_factor_at_300_K": 30.0}}, "agreement_between_methods": {"the_level_lies": {"in the gap's upper half": "HSE06, DD-r²SCAN, HISS and r²SCAN"}, "the_lower_barrier_on_the_curves_is": {"the electron's": "HSE06, DD-r²SCAN, HISS and r²SCAN"}, "the_electron's_capture_is": {"inverted": "HSE06, DD-r²SCAN and HISS", "not inverted": "r²SCAN"}, "the_hole's_capture_is": {"inverted": "HSE06, DD-r²SCAN, HISS and r²SCAN"}, "range_of_λ_among_the_hybrids_as_percent_of_its_mean": 10}, "atoms_in_HSE06": {"orbital_that_takes_the_carrier": "By Löwdin's projections at x = 0.5 and one k-point, which can make like atoms differ, it has 73% on Nb1 (mostly d), and 1% on the half of the atoms that is furthest from the defect.", "bonds_and_near_distances_that_change_most_Å_from_-1_to_-2": ["O2–Nb1 2.008 → 2.148", "O1–Nb1 1.970 → 2.080", "O4–Nb1 2.120 → 2.213", "O2–Hf3 2.085 → 2.001", "Hf4–O1 2.163 → 2.084", "Hf5–O2 2.144 → 2.075"], "columns": "atom | place at x = 0, in Å from the defect's middle | move to x = 1, in Å | moments at x = 0 and 1, in μB | Bader charges likewise", "nearest_atoms": ["H1 | -1.42 -0.26 0.52 | 0.04 0.01 0.03 | 0.00 0.00 | -0.53 -0.53", "Nb1 | 1.42 0.26 -0.52 | 0.07 -0.03 0.00 | 0.78 1.50 | 2.55 2.12", "O1 | -0.01 -1.03 -0.93 | -0.06 -0.04 -0.05 | 0.02 0.04 | -1.30 -1.33", "Hf1 | -1.43 -2.20 0.06 | 0.02 0.02 -0.01 | 0.00 0.01 | 2.70 2.69", "O2 | 0.29 1.76 0.22 | -0.05 0.05 0.04 | 0.02 0.05 | -1.32 -1.34", "Hf2 | -1.89 -0.17 2.48 | 0.00 0.00 0.00 | 0.00 0.00 | 2.71 2.69", "O3 | 0.68 0.96 -2.35 | 0.01 0.01 -0.02 | 0.02 0.03 | -1.33 -1.34", "O4 | 2.97 1.37 -1.44 | 0.11 0.04 -0.07 | 0.01 0.04 | -1.38 -1.40", "O5 | -3.25 -1.28 1.00 | 0.01 0.01 -0.01 | 0.00 0.00 | -1.40 -1.40", "O6 | -2.63 1.40 1.20 | -0.01 -0.01 0.00 | 0.00 0.00 | -1.40 -1.40", "O7 | 2.05 -1.23 0.95 | 0.03 -0.04 0.06 | 0.03 0.04 | -1.40 -1.41", "O8 | 2.56 -1.28 -1.69 | 0.02 -0.04 0.00 | 0.01 0.03 | -1.39 -1.39", "O9 | -0.79 -1.84 2.01 | -0.01 -0.02 0.01 | 0.00 0.00 | -1.35 -1.35", "O10 | 2.57 1.30 1.16 | 0.03 0.02 0.01 | 0.01 0.03 | -1.39 -1.41", "Hf3 | -1.46 2.85 -0.03 | 0.02 -0.01 0.02 | 0.01 0.02 | 2.77 2.75", "Hf4 | -1.00 -0.18 -2.65 | 0.02 -0.01 0.02 | 0.01 0.01 | 2.77 2.77", "Hf5 | 1.01 2.41 2.13 | -0.02 -0.01 -0.03 | 0.01 0.02 | 2.77 2.75"]}, "curves_in_HSE06": {"columns": "x | Q in u½Å | the cell's energy in eV above its own minimum, of Nb_Hf–H_i(-1) | of Nb_Hf–H_i(-2). Brackets mark a point that the curve leaves out, as one charge's electrons are changing their state there or before it, and a dash one that wasn't obtained.", "points": ["-1.76 | -2.86 | 2.609 | –", "-1.32 | -2.14 | 1.413 | –", "-0.88 | -1.43 | 0.613 | (1.881)", "-0.44 | -0.72 | 0.148 | (1.353)", "0.00 | 0.00 | 0.000 | 0.672", "0.25 | 0.41 | 0.045 | 0.378", "0.50 | 0.81 | 0.178 | 0.168", "0.75 | 1.22 | 0.393 | 0.042", "1.00 | 1.62 | 0.688 | 0.000", "1.46 | 2.36 | 1.417 | 0.138", "1.96 | 3.17 | (2.452) | 0.596", "2.47 | 4.01 | – | 1.396", "3.02 | 4.89 | – | 2.598"]}, "host_crystal": {"primitive_cell_Å": ["5.1136 0.0000 -0.0068", "0.0000 5.1816 0.0000", "-0.8647 0.0000 5.2237"], "supercell_matrix": [[-1, 2, -1], [1, 2, 1], [2, -1, -1]], "nearest_image_Å": 12.4, "means_over_directions_in_r²SCAN": {"optical_permittivity": 4.55, "static_permittivity": 17.6, "mean_longitudinal_optical_phonon_meV": 83}, "masses_of_one_band_and_valley_in_HSE06": {"electron": {"density_of_states": 1.6, "harmonic_mean": 1.3}, "hole": {"density_of_states": 3.1, "harmonic_mean": 2.7}}}, "notes_on_the_results": {"notes_with_values_in_HSE06_unless_they_name_another_method": ["This Nb_Hf–H_i(-1) lies 0.27 eV above the lowest that was found at that charge, and so is metastable. The level between the two charges' lowest states is at 5.02 eV from the valence band's edge.", "In the search for starts this pair at -2 lay above its separated parts at every Fermi level, so there it isn't bound, and would last only while they can't move."]}, "run_times": ["HSE06 relaxation and search for lower electronic states in our DFT code, 4 runs (145 atoms): 31 to 60 s each on one H100.", "HSE06 in our DFT code: both charges' relaxations, the points of both curves, and the searches for lower electronic states (145 atoms): 320 s on one H100.", "HSE06 relaxation of the perfect supercell, and band edges in the primitive cell, in our DFT code (144 atoms): 19 s on one H200.", "HSE06 electron–phonon couplings with the band edges in our DFT code (145 atoms): 241 s on one H100.", "DD-r²SCAN in our DFT code: both charges' relaxations, the points of both curves, and the searches for lower electronic states (145 atoms): 421 s on one H100.", "DD-r²SCAN relaxation of the perfect supercell, and band edges in the primitive cell, in our DFT code (144 atoms): 17 s on one H200.", "HISS in our DFT code: both charges' relaxations, the points of both curves, and the searches for lower electronic states (145 atoms): 388 s on one H100.", "HISS relaxation of the perfect supercell, and band edges in the primitive cell, in our DFT code (144 atoms): 49 s on one H200.", "r²SCAN in our DFT code: both charges' relaxations, the points of both curves, and the searches for lower electronic states (145 atoms): 1,221 s on 32 vCPUs (Intel Xeon).", "r²SCAN relaxation of the perfect supercell, and band edges in the primitive cell, in our DFT code (144 atoms): 20 s on 32 vCPUs (AMD EPYC)."]}